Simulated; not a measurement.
{"fragment": "AlH2Cp", "formula": "AlC5H7", "abbreviations": {"Cp": "cyclopentadienyl, C5H5"}, "face": "RuAl(110)", "about": "Part of a network of reactions for the thermal atomic layer deposition of RuAl on itself. The slab was cut from the crystal at rev-vdW-DF2's lattice (a = 2.993 Å), and is 6.3 Å thick, with its lowest 50% of atoms held and Al and Ru outermost. In rev-vdW-DF2 its surface energy is 42% above that of the lowest face that was tried, (100), at chemical potentials midway between those of the film's equilibria with its two neighbouring solids. In rev-vdW-DF2's tests of this slab with Cl, CO and an adatom, a finer k-mesh than the energies' moved an energy of adsorption by up to 0.007 eV (0.4%), a wider cell (where the site was the same) by 0.01 eV (0.6%), and more held layers by 0.05 eV (2.7%), where the percentages are of those energies' mean size. The clean slab has no moment in rev-vdW-DF2, but r²SCAN+rVV10 has a magnetic state that is 1 meV an atom lower, which isn't used.", "method": "Plane-wave PAW DFT. rev-vdW-DF2 made the structures and vibrations, from starts that learned potentials proposed, and r²SCAN+rVV10, optB88-vdW and RPBE are single points on those structures. optB88-vdW is close kin to rev-vdW-DF2, so their agreement shows little, and RPBE has no dispersion, so it binds large fragments too weakly. A star marks what is adsorbed. Each fragment is alone in its cell on a clean face, where a film that grows is crowded and rough. Energies are electronic, with no zero-point energy unless they say so. The slab is Al32Ru32, with its lowest 32 atoms held, in a cell of 1.01 nm² by 22.5 Å, with a dipole correction. Its k-mesh is 2×2 shifted for structures and 3×3 for energies, which are extrapolated from a Gaussian smearing of 0.2 eV. Each energy had a search for lower electronic states. rev-vdW-DF2's also tested for a magnet, and the other methods have spin only where it found one. Free molecules and solids were relaxed in rev-vdW-DF2 too, in cells and meshes of their own, and each method has one cutoff for them and the slab. Atoms count as bonded within 1.22 times the sum of their covalent radii plus 0.1 Å, and hollows of different stacking aren't told apart. Wavenumbers are with the slab held still, so by the reduced mass the stretch of a bond to one of its atoms is too low, by up to about half where that atom is much the lighter.", "search": "The learned potential PET-MAD relaxed 112 starts, which were made by docking it at random sites. It then tried 96 changes to the lowest. Another learned potential relaxed 144 more starts. DFT relaxed 3 of the proposed structures.", "known_errors": ["Against 9 binding energies of H, O and small molecules on Ru, Rh and Ir, derived from measurements, the mean absolute error was 0.33 eV (29% of the mean size) in rev-vdW-DF2, 0.49 (43%) in r²SCAN+rVV10, 0.33 (29%) in optB88-vdW and 0.29 (25%) in RPBE. In rev-vdW-DF2, all of them were too strong. RPBE's error is mostly that of NH₃ and two alkanes, which it binds too weakly or not at all. In rev-vdW-DF2, 7 differences between them of over 0.2 eV (0.61 on average) were 25% off, and 100% had the right sign. So rev-vdW-DF2 missed our pass mark (0.2 eV and 25%, with differences under 50% off and 85% right in sign). Trends between faces are barely tested. No measured case had a halogen, a precursor or a large ligand, or was on Mo or a compound.", "In all 26 whole reactions that were checked against tabulated enthalpies (of metal halides, carbonyls and RuO₄), all four methods put the way from the gaseous precursor to the film too far uphill, by a mean 1.6 to 1.9 eV a molecule (47% to 57% of the mean size). Their spread doesn't show this error, and how it's shared among the steps is unknown.", "A random 75 early fragments were searched again, about three times as hard and from another seed. In rev-vdW-DF2 that found a state over 0.1 eV lower (3% of a mean formation energy) in 6 of them, by at most 0.8 eV. The larger ones among them had had about 50 to 65 starts on PET-MAD, where later ones have 112."], "first_starts_that_became_something_else_on_PET-MAD": {"Al(Cp)* + 2 H*": 69, "AlH(Cp)* + H*": 7, "AlH2* + (Cp)*": 2, "AlH3(cyclo[CCHCHCHCH])*": 1, "others": 1}, "adsorption_energy_eV": {"reaction": "AlH2Cp(g) → AlH2(Cp)*", "rev-vdW-DF2": -4.31, "r²SCAN+rVV10": -4.77, "optB88-vdW": -4.02, "RPBE": -2.73, "range": "2.04 eV, 52% of their mean size (0.75 eV without RPBE)", "signs": "agree"}, "formation_energy_eV": {"reaction": "Al(solid) + 5 CH4(g) → AlH2(Cp)* + 6.5 H2(g)", "rev-vdW-DF2": 2.27, "r²SCAN+rVV10": 2.64, "optB88-vdW": 2.38, "RPBE": 4.43, "range": "2.16 eV, 74% of their mean size (0.37 eV without RPBE)", "signs": "agree"}, "desorption": {"about": "Whole, by detailed balance with an ideal gas, assuming that every collision sticks with no barrier, on 15 sites a nm². It may react sooner. The adsorbate's atoms vibrate harmonically on a rigid slab, with imaginary modes and those under 50 cm⁻¹ raised to that, which understates the entropy of what is loosely bound.", "°C": [200, 300, 400], "rev-vdW-DF2_zero_point_change_on_adsorbing_eV": -0.04, "free_energy_of_adsorption_at_10_Pa_eV": {"rev-vdW-DF2": [-2.91, -2.61, -2.31], "r²SCAN+rVV10": [-3.36, -3.06, -2.77], "optB88-vdW": [-2.61, -2.31, -2.02], "RPBE": [-1.33, -1.03, -0.73]}, "log10_rate_constant_per_s": {"rev-vdW-DF2": [-27.0, -19.1, -13.5], "r²SCAN+rVV10": [-31.9, -23.1, -16.9], "optB88-vdW": [-23.9, -16.5, -11.3], "RPBE": [-10.2, -5.2, -1.6], "range": [21.7, 17.9, 15.3], "range_without_RPBE": [8.0, 6.6, 5.6]}}, "in_rev-vdW-DF2": {"bonded": "Al to 1 Al and 2 Ru; C to 1 Ru (×4); H to 1 Ru (×2)", "bonds_to_the_slab_Å": {"Al1–Ru(s)": [2.45, 2.45], "Al1–Al(s)": [2.57], "C2–Ru(s)": [2.33], "C4–Ru(s)": [2.23], "C6–Ru(s)": [2.24], "C8–Ru(s)": [2.32], "H12–Ru(s)": [1.7], "H13–Ru(s)": [1.7]}, "own_bonds_Å": {"C2–C4": 1.43, "C4–C6": 1.48, "C6–C8": 1.43, "Al1–C10": 2.03, "C2–C10": 1.53, "C8–C10": 1.53, "Al1–H12": 1.92, "Al1–H13": 1.92}, "bader_charge_e": -0.03, "bader_charges_e": {"Al1": 1.84, "C2": -0.14, "C4": -0.15, "C6": -0.15, "C8": -0.14, "C10": -0.61}, "work_function_eV": {"clean": 4.91, "with_it": 4.09}, "d_band_centre_of_the_bonded_atoms_when_clean_eV": -0.83, "largest_move_of_a_slab_atom_Å": 0.21, "wavenumbers_cm-1": "122 130 164 171 224 227 271 312 313 337 391 555 581 720 727 743 757 776 778 855 887 900 946 955 1008 1028 1039 1131 1215 1288 1302 1349 1624 1628 2830 3054 3064 3076 3080", "poses_and_their_eV_above_it_on_the_structures_mesh": [["Al to 1 Al and 2 Ru; C to 1 Ru (×4); H to 1 Ru (×2)", 0.0], ["Al to 1 Al and 2 Ru; C to 1 Ru (×3); C to 2 Ru; H to 1 Ru (×2)", 0.5]], "structure_Å": "Al1 0.00 0.00 1.85; C2 1.56 -2.57 2.30; H3 0.80 -3.23 2.73; C4 2.92 -2.98 2.19; H5 3.29 -3.93 2.59; C6 3.78 -1.77 2.19; H7 4.80 -1.81 2.59; C8 2.94 -0.62 2.30; H9 3.32 0.31 2.73; C10 1.52 -1.08 2.65; H11 1.45 -1.02 3.76; H12 -1.34 -1.37 1.71; H13 0.84 1.72 1.71; Al(s) 1.26 -0.89 -0.20; Ru(s) 0.37 1.65 0.08; Ru(s) -1.43 -0.90 0.08; Ru(s) 2.07 -3.30 0.15; Ru(s) 3.80 -0.86 0.15"}, "notes_on_the_results": {"doubts": ["It has a ring that lies on the slab, and holds its Al by only one carbon, so it's well on the way to splitting."]}, "run_times": ["a search for a fragment's poses with the learned potential PET-MAD (77 atoms): 571 s on 16 vCPUs (AMD EPYC).", "relaxations with a learned potential, and not DFT (77 atoms): 23 s on one shared H100.", "rev-vdW-DF2 relaxation of a slab, 4 runs (64 to 77 atoms): 22 to 111 s each on 16 vCPUs (AMD EPYC, Intel Xeon).", "rev-vdW-DF2 single point on a slab, with a search for lower electronic states, 3 runs (64 to 77 atoms): 40 to 566 s each on 16 vCPUs (AMD EPYC, Intel Xeon).", "r²SCAN+rVV10 single point on a slab, with a search for lower electronic states, 2 runs (64 to 77 atoms): 60 to 90 s each on 16 vCPUs (AMD EPYC).", "optB88-vdW single point on a slab, with a search for lower electronic states, 2 runs (64 to 77 atoms): 31 to 61 s each on 16 vCPUs (AMD EPYC, Intel Xeon).", "RPBE single point on a slab, with a search for lower electronic states, 2 runs (64 to 77 atoms): 22 to 23 s each on 16 vCPUs (AMD EPYC, Intel Xeon).", "rev-vdW-DF2 force constants of an adsorbate by finite differences in the DFT code, 3 runs (77 atoms): 200 to 438 s each on 16 vCPUs (AMD EPYC, Intel Xeon)."]}